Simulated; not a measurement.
{"formula": "Cu4SiP8", "space_group": "I4_1/a", "property": "doping limits", "method": {"name": "r²SCAN supercells of the charged native defects, at one k-point, corrected for their size, and set against HSE06's band edges", "program": "VASP 6.6.1, with our DFT code for the band edges and the permittivity, and pydefect 0.10.1 for the correction", "known_error": "Where two crystals' limits differed by 0.75 eV or more, the one with the lower value had reached the higher measured carrier density in 26 of 26 p-type pairs, mostly against three oxides, and 36 of 47 n-type ones, and in wide gaps the limits can be too hopeful by 0.7 eV or more."}, "notes": ["The limits are from vacancies of Cu, Si and P; interstitial Cu, Si and P; the antisites Cu on Si, Cu on P, Si on Cu, Si on P, P on Cu and P on Si. Net charges are in brackets, with any spin. The elements' usual charges are no guide here, so each is taken with its electrons paired at growing charges of both signs, up to one that is too great for it, and beyond 4 only as far as its ions' full charges lead. Unpaired electrons are tried where one of those states has a level for them. A listed state needn't be the defect's stable one anywhere in the gap, and at a high charge may include carriers that the host traps beside it. A defect that rebuilds its bonds in a way that wasn't calculated may cost less, which would make a limit too hopeful. The supercell has 78 atoms, and its images lie 12.1 Å apart. There, at one mean-value k-point, away from Γ, VASP relaxed 193 defect structures with PBEsol, and then, with r²SCAN, each defect's best at each charge that it held. A relaxation stops, often at its first step in the second functional, once it is predicted to gain under 4 meV more in the first or 8 meV in the second, and that gain is counted. One that runs out of steps may have up to 50 meV left. The size correction (after Kumagai and Oba) uses a static permittivity of 15.1 to 15.5 by axis.", "A limit is the Fermi level at which the first of these native defects costs nothing, and says nothing of whether a dopant dissolves or is shallow.", "The remaining notes are on the crystal's structure and ground state.", "The gap in r²SCAN is typically 20 to 30% too narrow, by our tests."], "values": {"host_band_gap_eV": 1.92, "p_type_limit_above_valence_band_eV": 0.19, "n_type_limit_below_conduction_band_eV": 0.43, "growth_for_these_limits": "the only one that competing phases leave"}, "structure": {"origin_choice": 2, "cell": {"a": 12.182, "c": 5.7}, "sites": [["Cu", "16f", 0.0121, 0.0481, 0.6893], ["Si", "4a", 0, 0.25, 0.125], ["P", "16f", 0.0886, 0.1356, 0.3715], ["P", "16f", 0.1536, 0.4776, 0.1041]], "relaxed_in": "r²SCAN", "starting_structure": "a calculated one from the Materials Project"}, "ground_state": {"method": "r²SCAN", "program": "our DFT code", "energy_above_hull_meV_per_atom": 8, "magnetic_order": "none"}, "notes_on_the_results": {"notes": ["Aligned by the mean electrostatic potential, HSE06's valence-band top lies 0.41 eV below r²SCAN's, and its conduction-band bottom 0.08 eV above r²SCAN's, whose gap is 1.43 eV with the supercell's settings. The chemical potentials are bounded by the crystal's competing phases, calculated in our DFT code with r²SCAN at 0 K. Any lower form of its own formula is ignored. These energies put the crystal 8 meV per atom above its competing phases of other formulas, which is within the functional's error, so it is taken as level with them, which narrows the chemical potentials' range or fixes them.", "p-type limit: 0.19 eV, counted from the valence-band top into the gap. With the Fermi level there, P on Si (+) costs nothing. By HSE06's edges that is too near the edge to tell whether p-type doping is hindered. This is with chemical potentials, counted from the elements at 0 K, of −0.08 eV for Cu, −0.46 eV for Si and −0.22 eV for P, in equilibrium with solid Cu₂P from Alexandria, solid CuP₂ from the Materials Project and solid CuSi₂P₃ from Alexandria. The limit depends on how stable solid Cu₂P and solid CuSi₂P₃ really are, for which only a predicted structure was used.", "In that growth, with the Fermi level at the valence-band top, the formation energies, in the order in which the donors would pin it, are −0.19 eV for P on Si (+), 0.09 eV for interstitial Cu (+), 0.62 eV for Si on Cu (3+), 2.23 eV for P on Cu (4+), 1.15 eV for Si on Cu (2+, spin 1/2), 3.43 eV for interstitial Si (4+), 2.61 eV for P on Cu (3+, spin 1/2), 2.94 eV for interstitial Si (3+, spin 1/2), 1.98 eV for P on Cu (2+, spin 1), 3.12 eV for interstitial P (3+), 2.15 eV for interstitial P (2+, spin 1/2), 2.60 eV for Cu on P (2+), 4.06 eV for Cu on Si (3+), 2.71 eV for interstitial Si (2+), 1.43 eV for Si on P (+), 3.61 eV for Cu on Si (2+, spin 1/2), 1.92 eV for Cu on P (+, spin 1/2), 2.00 eV for P on Cu (+, spin 1/2), 2.39 eV for Si on Cu (+), 2.54 eV for interstitial P (+), 2.64 eV for the P vacancy (+), 6.06 eV for the Si vacancy (2+), 3.33 eV for Cu on Si (+), 3.61 eV for interstitial Si (+, spin 1/2) and 5.29 eV for the Si vacancy (+, spin 3/2). Where a defect costs more at a greater charge, by these energies it never takes that charge with the Fermi level in the gap. P on Si (+) has 4 P at 2.23 Å, where Si had 4 P at 2.25 Å.", "n-type limit: 0.43 eV, counted from the conduction-band bottom into the gap. With the Fermi level there, Si on P (−) costs nothing. This is in the same growth. The limit depends on how stable solid Cu₂P and solid CuSi₂P₃ really are, for which only a predicted structure was used.", "In that growth, with the Fermi level at the conduction-band bottom, the formation energies, in the order in which the acceptors would pin it, are −0.43 eV for Si on P (−), −0.43 eV for the Cu vacancy (−), −0.50 eV for Cu on Si (3−), −0.23 eV for Cu on P (2−), −0.02 eV for Cu on Si (2−, spin 1/2), 0.11 eV for the P vacancy (3−), 0.29 eV for the P vacancy (2−, spin 1/2), 1.06 eV for the Si vacancy (4−), 1.23 eV for Cu on P (4−), 1.24 eV for the Si vacancy (3−, spin 1/2), 0.45 eV for Cu on P (−, spin 1/2), 1.51 eV for Cu on P (3−, spin 1/2), 0.83 eV for Cu on Si (−), 2.54 eV for P on Si (3−), 1.81 eV for the Si vacancy (2−), 2.75 eV for Si on Cu (3−), 0.94 eV for the P vacancy (−), 2.20 eV for P on Cu (2−), 4.07 eV for interstitial P (3−), 3.09 eV for Si on Cu (2−, spin 1/2), 3.23 eV for interstitial Si (2−), 1.80 eV for P on Si (−), 1.88 eV for interstitial Cu (−), 4.08 eV for interstitial P (2−, spin 1/2), 2.52 eV for interstitial P (−), 2.65 eV for P on Cu (−, spin 1/2), 2.67 eV for the Si vacancy (−, spin 3/2), 3.12 eV for Si on Cu (−) and 3.33 eV for interstitial Si (−, spin 1/2). Where a defect costs more at a greater charge, by these energies it never takes that charge with the Fermi level in the gap. Si on P (−) has 3 P at 2.23 to 2.27 Å and 1 Cu at 2.26 Å, where P had 3 P at 2.18 to 2.22 Å and 1 Cu at 2.26 Å.", "The Cu vacancy (+), the Si vacancy (4+), the Si vacancy (3+), the P vacancy (3+), the P vacancy (2+), interstitial Cu (3+), interstitial Cu (2+), Cu on P (4+), Cu on P (3+), Si on P (3+), Si on P (2+), P on Si (3+) and P on Si (2+) are left out, since each doesn't hold that charge here, and takes electrons from the valence band or from distant atoms. The Cu vacancy (3−), the Cu vacancy (2−), interstitial Cu (3−), interstitial Cu (2−), interstitial Si (4−), interstitial Si (3−), Si on P (3−), Si on P (2−), P on Cu (4−), P on Cu (3−), P on Si (5−), P on Si (2−) and P on Si (4−) are left out, since each doesn't hold that charge here, and gives electrons to the conduction band or to distant atoms. Whether a defect holds a charge was tested only in PBEsol or r²SCAN, so a state that is left out might be held with the Fermi level between r²SCAN's band edge and HSE06's. The p-type limit lies beyond r²SCAN's own band edge, so such a state could pin the Fermi level sooner. A hole or an electron in a wide orbital that is made of a band's own states is taken to move with that band's edge from r²SCAN to HSE06. The formation energies above include that change, which is 2.47 eV for the Si vacancy (2+), 1.65 eV for the Si vacancy (+, spin 3/2), 0.82 eV for the P vacancy (+), 0.82 eV for interstitial Si (4+), 0.41 eV for interstitial Si (3+, spin 1/2), 0.82 eV for interstitial P (3+), 1.65 eV for Cu on Si (+), 2.47 eV for Cu on Si (3+), 2.06 eV for Cu on Si (2+, spin 1/2), 1.65 eV for Cu on P (2+), 0.82 eV for Cu on P (+, spin 1/2), 0.82 eV for Si on P (+), 0.41 eV for P on Cu (2+, spin 1), 0.82 eV for P on Cu (4+), 1.24 eV for P on Cu (3+, spin 1/2), 0.17 eV for interstitial Cu (−), 0.17 eV for interstitial Si (2−), 0.08 eV for interstitial P (2−, spin 1/2) and 0.17 eV for P on Si (3−)."]}, "run_times": {"this_property": ["Our DFT code, r²SCAN single point (26 atoms, 24 k-points): 16 s on 4 vCPUs (AMD EPYC).", "Our DFT code, HSE06 single point with band energies (26 atoms, 45 k-points, bands at 4 k-points): 5.0 min on 16 vCPUs (AMD EPYC).", "Our DFT code, r²SCAN single point with band energies (26 atoms, 45 k-points, bands at 4 k-points): 15 s on 4 vCPUs (AMD EPYC).", "Our DFT code, r²SCAN DFPT Γ-point phonons, permittivity and Born charges with their ground state (26 atoms, 45 k-points, further k-points of its own for the field's response): 1.7 min on 16 vCPUs (AMD EPYC).", "pydefect, finite-size charge corrections, 256 runs: 2 to 3 s each on 4 vCPUs, summing to 9.0 min.", "Its runs, timed or not, include those on the perfect crystal, and any on an element, but not those behind its hull of competing phases."]}}